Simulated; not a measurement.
{"formula": "MgCdS2", "space_group": "P-4m2", "property": "Seebeck coefficient against doping and temperature", "of": {"carriers": "electrons"}, "method": {"name": "Boltzmann equation at a constant relaxation time, on r²SCAN's bands with spin–orbit coupling", "program": "The DFT code and BoltzTraP2 26.3.1"}, "notes": ["BoltzTraP2 interpolated the bands from 215 k-points that symmetry leaves distinct, and misses further points near the edges by about 1 meV.", "Each mass is that of one parabolic band with as many electrons and the same conductivity or Seebeck coefficient.", "The values without an axis are for grains of all orientations side by side.", "While one sign of carrier conducts, the coefficient depends on how the relaxation time changes with energy, and not on its length. The second set of values has scattering in proportion to the density of states, which in doped crystals missed measurements by more, nearly always falling short, and sometimes had the wrong sign.", "The highest power factor is sought among the dopings of 10¹⁷ to 10²¹ per cm³ that give the coefficient the carriers' own sign, and leave the Fermi level within 0.5 eV of the gap.", "Doping only moves the Fermi level in the static crystal's bands, which is crude at 10²¹ per cm³. Phonon drag and polarons are left out, and whether the crystal can be so doped or so heated isn't calculated.", "The remaining notes are on the crystal's structure and ground state.", "The gap in r²SCAN is typically 20 to 30% too narrow, by our tests."], "caution": "Some of these results are doubtful; see the notes after them.", "values": {"net_doping_per_cm3": [1e+18, 1e+19, 1e+20, 1e+21], "seebeck_coefficient_microvolt_per_K": {"300 K": [-308, -132, -35, null], "600 K": [-399, -209, -69, null], "900 K": [-453, -260, -100, null]}, "seebeck_coefficient_with_scattering_by_density_of_states_microvolt_per_K": {"300 K": [-258, -94, -17, null], "600 K": [-346, -161, -36, null], "900 K": [-398, -207, -56, null]}, "seebeck_coefficient_by_axis_microvolt_per_K": {"a": {"300 K": [-308, -132, -35, null], "600 K": [-398, -209, -69, null], "900 K": [-453, -260, -100, null]}, "c": {"300 K": [-309, -132, -36, null], "600 K": [-399, -210, -70, null], "900 K": [-454, -261, -101, null]}}, "conductivity_over_relaxation_time_1e18_per_ohm_m_s": {"300 K": [0.12, 1.1, 9.6, null], "600 K": [0.11, 1.1, 9.5, null], "900 K": [0.1, 1.0, 9.2, null]}, "conductivity_over_relaxation_time_by_axis_1e18_per_ohm_m_s": {"a": {"300 K": [0.12, 1.2, 9.8, null], "600 K": [0.11, 1.1, 9.6, null], "900 K": [0.11, 1.1, 9.4, null]}, "c": {"300 K": [0.11, 1.1, 9.3, null], "600 K": [0.11, 1.0, 9.2, null], "900 K": [0.1, 1.0, 9.0, null]}}, "fermi_level_above_the_conduction_band_bottom_eV": {"300 K": [-0.02, 0.06, 0.3, null], "600 K": [-0.11, 0.03, 0.29, null], "900 K": [-0.21, -0.02, 0.28, null]}, "conductivity_mass_in_electron_masses": {"300 K": [0.24, 0.25, 0.29, null], "600 K": [0.26, 0.26, 0.3, null], "900 K": [0.27, 0.27, 0.31, null]}, "seebeck_mass_in_electron_masses": {"300 K": [0.23, 0.24, 0.25, null], "600 K": [0.24, 0.24, 0.26, null], "900 K": [0.24, 0.25, 0.26, null]}, "highest_power_factor_over_relaxation_time_1e10_W_per_m_K2_s": {"300 K": 2.0, "600 K": 5.4, "900 K": 9.7}, "doping_at_that_power_factor_per_cm3": {"300 K": 1e+19, "600 K": 3e+19, "900 K": 5e+19}, "seebeck_coefficient_at_that_power_factor_microvolt_per_K": {"300 K": -132, "600 K": -135, "900 K": -136}, "gap_of_these_bands_eV": 2.61}, "structure": {"cell": {"a": 4.087, "c": 5.743}, "sites": [["Mg", "1a", 0, 0, 0], ["Cd", "1c", 0.5, 0.5, 0.5], ["S", "2g", 0, 0.5, 0.2367]], "relaxed_in": "r²SCAN", "starting_structure": "a calculated one from the Alexandria database"}, "ground_state": {"method": "r²SCAN", "program": "dft", "energy_above_hull_meV_per_atom": 17, "magnetic_order": "none"}, "notes_on_the_results": {"notes": ["The bands have a gap of 2.61 eV, against a gap of 2.63 eV without spin–orbit coupling.", "Within 0.3 eV of their bottom, the conduction bands have minima at Γ (one valley).", "A null Seebeck coefficient at one doping is where the Fermi level would lie over 0.5 eV beyond the gap, which wasn't calculated.", "The remaining notes are on the crystal's structure and ground state.", "Learned potentials relaxed some other structures of this formula and put them higher, and DFT didn't calculate them, so one may still be lower."], "on_the_method": {"known_error": "In our only tests with gaps over 1 eV in r²SCAN, on three oxides and TiCoSb, whose gaps reach 2.2 eV, it fell short of all 14 measured coefficients, typically by a third."}}, "run_times": {"this_property": ["r²SCAN+SOC single point with band energies, 2 runs (4 atoms, 96 k-points): 17 s (bands at 50 k-points) and 21 s (bands at 75 k-points) on 4 vCPUs (AMD EPYC).", "r²SCAN+SOC single point with band energies (4 atoms, 96 k-points, bands at 118 k-points): 8 s on 16 vCPUs (AMD EPYC).", "BoltzTraP2, band interpolation and Boltzmann transport (4 atoms, 10 bands, 215 irreducible k-points): 7 s on 4 vCPUs (AMD EPYC).", "BoltzTraP2, band interpolation and search for valleys (4 atoms, 10 bands, 215 irreducible k-points): 4 s on 4 vCPUs (AMD EPYC).", "Together these used 5.4 vCPU-minutes."]}}